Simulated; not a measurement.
{"formula": "Pt2Au", "space_group": "P-3m1", "property": "Bader charges", "method": {"name": "r²SCAN, with Bader's analysis of the density", "program": "our DFT code", "known_error": "In our tests on over 100 crystals, our DFT code's and VASP's mean charges of an element differed by 0.01 e in the median, and by about 0.3 e at most, in perchlorates, where our DFT code's match a calculation with all the electrons."}, "notes": ["A Bader charge is not an oxidation state: in a salt it's usually smaller, and in an alloy it also counts how the atoms share the space.", "Our own script averages the atoms' charges, and gives any maximum of the density on a bond between two like atoms of a non-metal or metalloid to those atoms.", "Electrons between the atoms, as in an electride, count as an atom's unless the density has a maximum there.", "The values leave out spin–orbit coupling."], "values": {"mean_charges_e": {"Pt": -0.02, "Au": 0.05}, "mean_basin_volumes_Å3": {"Pt": 16.0, "Au": 15.9}}, "structure": {"cell": {"a": 2.806, "c": 7.02}, "sites": [["Pt", "2d", "1/3", "2/3", 0.337], ["Au", "1a", 0, 0, 0]], "relaxed_in": "r²SCAN", "starting_structure": "a calculated one from the Alexandria database"}, "ground_state": {"method": "r²SCAN", "program": "our DFT code", "energy_above_hull_meV_per_atom": 38, "magnetic_order": "none"}, "run_times": {"this_property": ["Our DFT code, r²SCAN single point with Bader charges (3 atoms, 4,608 k-points): 17 s on 4 vCPUs (AMD EPYC)."]}}